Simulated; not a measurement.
{"formula": "Y8Ge3TeSe4", "space_group": "R-3m", "property": "Bader charges", "method": {"name": "r²SCAN+rVV10, with Bader's analysis of the density", "program": "our DFT code", "known_error": "In our tests on over 100 crystals, our DFT code's and VASP's mean charges of an element differed by 0.01 e in the median, and by about 0.3 e at most, in perchlorates, where our DFT code's match a calculation with all the electrons."}, "notes": ["Sites are numbered by element in the order of the structure's list, and are given only where an element's atoms differ by 0.05 e or more.", "A Bader charge is not an oxidation state: in a salt it's usually smaller, and in an alloy it also counts how the atoms share the space.", "Our own script averages the atoms' charges, and gives any maximum of the density on a bond between two like atoms of a non-metal or metalloid to those atoms.", "Electrons between the atoms, as in an electride, count as an atom's unless the density has a maximum there.", "The values leave out spin–orbit coupling."], "values": {"mean_charges_e": {"Y": 1.74, "Ge": -2.12, "Te": -1.48, "Se": -1.52}, "charges_of_unlike_sites_e": {"Se1": -1.58, "Se2": -1.5}, "mean_basin_volumes_Å3": {"Y": 16.2, "Ge": 34.5, "Te": 37.4, "Se": 33.1}}, "structure": {"cell": {"a": 8.301, "c": 20.242}, "sites": [["Y", "6c", 0, 0, 0.2454], ["Y", "18h", 0.1588, 0.8412, 0.0856], ["Ge", "9d", 0.5, 0, 0.5], ["Te", "3b", 0, 0, 0.5], ["Se", "3a", 0, 0, 0], ["Se", "9e", 0.5, 0, 0]], "relaxed_in": "r²SCAN+rVV10", "starting_structure": "a calculated one from the Alexandria database"}, "ground_state": {"method": "r²SCAN+rVV10", "program": "our DFT code", "energy_above_hull_meV_per_atom": 26, "magnetic_order": "none"}, "run_times": {"this_property": ["Our DFT code, r²SCAN+rVV10 single point with Bader charges (16 atoms, 8×8×8 k-mesh): 35 s on 16 vCPUs (AMD EPYC)."]}}